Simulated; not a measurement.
{"formula": "In3GaP4", "space_group": "P-43m", "property": "core-level binding energy in X-ray photoemission", "of": {"line": "Ga 2p3/2"}, "method": {"name": "HSE06 without the valence electrons' spin–orbit coupling, with a core electron taken out of one atom in a supercell of 32 atoms, and the valence electrons relaxed (ΔSCF)", "program": "dft", "known_error": "In our tests without moments, this calculation in HSE06 put 15 measured lines of elements past Ti too low by 0.4 to 2.8 eV, so only differences between one element's crystals should be set against measurements."}, "notes": ["The hole leaves the supercell charged. The DFT code adds 0.23 eV for its periodic images, with the electrons' permittivity of 9.7 that it gives in r²SCAN.", "Counted from the valence band's top, an energy tells as much of that top as of the atom's charge, and a spectrum that is counted from the Fermi level would lie higher.", "The energies are the calculation's own, with no measured line to set their scale. In the supercell, the DFT code's search for a lower state of the electrons was off. Satellites, vibrations and surfaces are left out.", "The remaining notes are on the crystal's structure and ground state.", "The gap in r²SCAN is typically 20 to 30% too narrow, by our tests."], "values": {"binding_energy_from_the_valence_band_top_eV": 1113.56, "counted_from": "the valence band's top"}, "structure": {"cell": {"a": 5.792}, "sites": [["In", "3c", 0, 0.5, 0.5], ["Ga", "1a", 0, 0, 0], ["P", "4e", 0.2388, 0.2388, 0.2388]], "relaxed_in": "r²SCAN", "starting_structure": "a calculated one from the Alexandria database"}, "ground_state": {"method": "r²SCAN", "program": "dft", "energy_above_hull_meV_per_atom": 19, "magnetic_order": "none"}, "notes_on_the_results": {"notes": ["The same calculation in plain r²SCAN gives 1119.21 eV. Part of that difference is the core's own, and alike in all of the element's crystals."]}, "run_times": {"this_property": ["HSE06 single point (8 atoms, 32 k-points): 10 s on 16 vCPUs (AMD EPYC).", "r²SCAN DFPT permittivity and Born charges with their ground state (8 atoms, 5×5×5 k-mesh, 8×8×8 k-mesh for the density and further k-points of its own for the field's response): 47 s on 4 vCPUs (AMD EPYC).", "pydefect, image-charge correction: 2 s on 4 vCPUs (AMD EPYC).", "HSE06 ΔSCF core-level binding energy from a ground state and a spin-polarised core-hole run (32 atoms, 2×2×2 k-mesh): 5.5 min on 16 vCPUs (AMD EPYC).", "r²SCAN single point (8 atoms, 32 k-points): 6 s on 4 vCPUs (AMD EPYC).", "r²SCAN ΔSCF core-level binding energy from a ground state and a spin-polarised core-hole run (32 atoms, 2×2×2 k-mesh): 19 s on 16 vCPUs (AMD EPYC).", "Together these used 99 vCPU-minutes."]}}